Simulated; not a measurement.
{"material": "amorphous Hf₄₆Al₃₈Si₁₆ oxide", "family": "amorphous high-κ oxides", "design": {"base": "Hf", "second": "Al", "second_percent": 38, "third": "Si", "third_percent": 16, "fourth": null, "fourth_percent": 0, "nitrogen": 0}, "nominal_atomic_percent": {"Al": 13.52, "Hf": 16.37, "O": 64.41, "Si": 5.69}, "method": "One cell of this glass, which learned potentials quenched from the melt and DFT then relaxed. One cell's values scatter about the glass's. Springs kept the hot anions from pairing. So fast a quench leaves more disorder than a real glass has, and the composition may really crystallise or unmix. VASP then calculated the cells in r²SCAN+rVV10 at one k-point, without spin. A cell counts as relaxed if no force is over 0.15 eV/Å. A learned potential proposes how the ions follow a strain or a field, and directions in which it slides are pinned. That can leave one cell's modulus a fifth too high. The moduli are Voigt's averages, an upper bound. Neighbours are counted within 1.32 times the cation's usual distance to its three nearest anions, and their means are over the cations. The mean bond length averages each kind of bond's median. The formation energy is from the elements' crystals and molecules, whose runs had their own cutoff and k-meshes, with no correction. The electrons' responses are plain r²SCAN's. The spectrum is of independent electrons on a finer mesh, with the empty bands raised by HSE06's shift. Tauc's line is fitted where α is 30,000 to 200,000 per cm, and no gap is given where it ends well below the cells' lowest transitions. The index is at 633 nm, from ε∞ in a finite field, with that spectrum's dispersion.", "check_against_measurements": {"summary": "Against measurements on dense films and bulk glasses of oxides and oxynitrides, this method's mean error, and its root-mean-square error in a change, were: density 1% low and 5% (45 cases); Young's modulus 18% low and 21% (29 cases); index 1% high and 3% (34 cases); dielectric constant κ 3% low and 37% (76 cases); Tauc gap 13% low and 23% (31 cases, and 1 with no value). Over amorphous materials of all sorts, they were 1% high and 2% for 50 bond lengths, and 1% high and 13% for 53 coordination numbers. No formation energy or thermal conductivity was compared.", "properties": {"density": {"bar": "met", "least_change_taken_as_resolved": "12%"}, "Young's modulus": {"bar": "missed, with an error in a change of 21% (23% among films), against a bar of 11% and 64% for predicting no change", "least_change_taken_as_resolved": "26%"}, "refractive index": {"bar": "missed, with an error in a change of 4.1% among films, against a bar of 3.5% and 19% for predicting no change", "least_change_taken_as_resolved": "7%"}, "dielectric constant κ": {"bar": "missed, with an error in a change of 37% (45% among films), against a bar of 15% and 90% for predicting no change", "least_change_taken_as_resolved": "57%"}, "Tauc gap": {"bar": "missed, with an error in a change of 23%, against a bar of 9% and 39% for predicting no change", "least_change_taken_as_resolved": "26%"}, "mean bond length": {"bar": "missed, with an error in a change of 2.7% among films, against a bar of 2% and 22% for predicting no change", "least_change_taken_as_resolved": "4%"}, "mean coordination number": {"bar": "missed, with an error in a change of 13% (15% among films), against a bar of 10% and 69% for predicting no change", "least_change_taken_as_resolved": "17%"}}}, "atoms_in_the_cell": {"Al": 14, "Hf": 17, "O": 65, "Si": 5}, "density_g_per_cm3": 6.44, "youngs_modulus_gpa": 136.266, "mean_coordination": 5.417, "mean_bond_length_angstrom": 1.967, "formation_energy_ev_per_atom": -3.427, "bulk_modulus_gpa": 119.291, "shear_modulus_gpa": 52.025, "failures": [], "structure_from_the_learned_potential": {"cubic_cell_side_angstrom": 10.584, "positions_angstrom": {"Al": [[3.167, 8.74, 6.747], [10.491, 7.37, 2.25], [9.21, 4.221, 6.731], [3.504, 3.96, 2.141], [1.83, 9.584, 3.526], [5.784, 3.747, 5.896], [0.757, 10.204, 8.218], [6.219, 2.331, 0.845], [8.999, 6.742, 4.706], [10.539, 6.225, 10.401], [2.586, 6.855, 1.195], [8.83, 3.566, 0.619], [1.473, 1.462, 1.461], [6.678, 3.487, 8.831]], "Hf": [[3.78, 2.541, 9.613], [8.365, 9.184, 6.931], [7.68, 8.425, 0.328], [0.551, 3.027, 9.129], [0.188, 1.775, 5.887], [2.666, 3.795, 5.088], [5.709, 5.642, 0.393], [0.424, 4.491, 2.916], [3.464, 5.493, 7.813], [4.283, 9.948, 1.17], [9.427, 10.108, 3.722], [5.059, 1.093, 3.775], [3.195, 6.893, 4.454], [7.482, 1.463, 5.849], [5.807, 7.7, 7.5], [6.551, 8.684, 3.763], [5.75, 10.575, 8.938]], "O": [[4.193, 4.107, 6.455], [7.896, 1.855, 1.341], [6.345, 5.13, 5.109], [7.215, 0.315, 7.419], [2.423, 4.018, 8.844], [7.054, 0.195, 4.226], [8.962, 2.799, 5.704], [2.505, 0.155, 2.204], [7.574, 6.748, 3.624], [10.206, 4.464, 10.325], [2.468, 8.705, 5.048], [1.842, 1.923, 10.314], [3.736, 5.549, 1.076], [6.177, 1.91, 9.649], [9.869, 6.564, 8.814], [0.951, 6.04, 1.579], [0.741, 3.36, 4.579], [9.323, 3.998, 2.218], [2.569, 7.865, 2.693], [3.399, 8.303, 0.178], [2.263, 10.288, 7.162], [6.683, 2.934, 7.14], [1.395, 9.562, 9.684], [10.103, 9.172, 7.657], [10.327, 0.905, 1.744], [9.49, 7.346, 0.815], [1.611, 6.859, 10.155], [7.054, 8.896, 8.735], [7.129, 3.956, 0.08], [3.836, 2.851, 3.636], [4.542, 3.2, 0.816], [6.187, 7.351, 1.252], [8.066, 9.181, 2.41], [4.616, 9.346, 7.745], [0.281, 1.267, 7.925], [4.2, 7.191, 6.317], [8.757, 10.162, 10.535], [6.122, 2.482, 4.738], [2.259, 2.099, 6.214], [9.289, 5.637, 5.903], [4.094, 0.407, 5.421], [5.368, 1.126, 1.84], [8.141, 4.575, 8.205], [4.828, 6.576, 8.872], [2.315, 5.618, 5.94], [2.717, 5.106, 3.451], [4.02, 0.519, 10.149], [6.038, 9.733, 0.205], [7.411, 6.492, 9.835], [8.994, 8.519, 4.953], [0.727, 0.339, 4.376], [5.98, 4.85, 2.371], [0.157, 3.633, 7.292], [7.774, 7.068, 7.292], [1.782, 3.183, 1.957], [5.1, 6.965, 3.769], [10.32, 6.354, 3.645], [5.03, 4.184, 8.991], [6.5, 8.63, 5.77], [0.259, 8.953, 2.874], [2.483, 7.715, 8.041], [9.202, 0.322, 5.687], [4.886, 9.608, 3.142], [4.234, 1.493, 7.848], [9.502, 2.159, 10.166]], "Si": [[3.275, 0.924, 6.69], [6.255, 5.779, 3.653], [2.247, 8.227, 9.561], [8.364, 6.194, 8.538], [9.092, 0.954, 0.644]]}}, "structure_relaxed_by_dft": {"cubic_cell_side_angstrom": 10.579, "positions_angstrom": {"Al": [[3.173, 8.746, 6.741], [10.504, 7.375, 2.249], [9.217, 4.221, 6.726], [3.511, 3.96, 2.148], [1.825, 9.587, 3.528], [5.768, 3.745, 5.899], [0.754, 10.194, 8.217], [6.221, 2.331, 0.852], [9.002, 6.742, 4.695], [10.547, 6.215, 10.398], [2.591, 6.85, 1.19], [8.832, 3.56, 0.613], [1.481, 1.466, 1.459], [6.68, 3.489, 8.829]], "Hf": [[3.785, 2.539, 9.619], [8.359, 9.186, 6.921], [7.675, 8.411, 0.333], [0.558, 3.025, 9.117], [0.188, 1.768, 5.877], [2.65, 3.802, 5.098], [5.692, 5.628, 0.367], [0.424, 4.486, 2.906], [3.434, 5.506, 7.815], [4.297, 9.933, 1.169], [9.408, 10.116, 3.713], [5.038, 1.092, 3.772], [3.192, 6.9, 4.457], [7.471, 1.466, 5.847], [5.805, 7.691, 7.505], [6.551, 8.684, 3.773], [5.756, 10.573, 8.933]], "O": [[4.183, 4.116, 6.464], [7.898, 1.848, 1.335], [6.333, 5.128, 5.11], [7.213, 0.323, 7.425], [2.427, 4.004, 8.83], [7.05, 0.188, 4.222], [8.958, 2.794, 5.721], [2.515, 0.171, 2.218], [7.574, 6.743, 3.617], [10.208, 4.457, 10.323], [2.467, 8.716, 5.05], [1.845, 1.921, 10.31], [3.73, 5.535, 1.071], [6.17, 1.916, 9.65], [9.877, 6.559, 8.813], [0.955, 6.035, 1.567], [0.734, 3.358, 4.573], [9.313, 3.984, 2.22], [2.553, 7.862, 2.691], [3.391, 8.295, 0.181], [2.267, 10.287, 7.175], [6.672, 2.932, 7.14], [1.378, 9.543, 9.688], [10.11, 9.161, 7.629], [10.331, 0.905, 1.73], [9.502, 7.344, 0.812], [1.632, 6.827, 10.129], [7.056, 8.892, 8.725], [7.131, 3.952, 0.082], [3.818, 2.846, 3.645], [4.548, 3.198, 0.825], [6.164, 7.349, 1.239], [8.06, 9.176, 2.399], [4.614, 9.342, 7.753], [0.287, 1.266, 7.92], [4.197, 7.195, 6.314], [8.753, 10.148, 10.515], [6.101, 2.478, 4.741], [2.26, 2.097, 6.21], [9.273, 5.638, 5.897], [4.102, 0.392, 5.436], [5.374, 1.124, 1.84], [8.147, 4.567, 8.201], [4.809, 6.586, 8.888], [2.3, 5.631, 5.944], [2.729, 5.109, 3.459], [4.021, 0.519, 10.154], [6.041, 9.726, 0.202], [7.413, 6.485, 9.83], [8.969, 8.514, 4.935], [0.726, 0.344, 4.376], [5.962, 4.841, 2.369], [0.174, 3.64, 7.279], [7.77, 7.066, 7.293], [1.787, 3.189, 1.954], [5.098, 6.963, 3.769], [10.33, 6.352, 3.642], [5.041, 4.2, 9.005], [6.493, 8.631, 5.777], [0.252, 8.958, 2.878], [2.477, 7.711, 8.024], [9.188, 0.32, 5.678], [4.88, 9.601, 3.145], [4.238, 1.499, 7.854], [9.497, 2.156, 10.145]], "Si": [[3.277, 0.927, 6.697], [6.25, 5.773, 3.647], [2.244, 8.216, 9.552], [8.371, 6.19, 8.534], [9.091, 0.948, 0.629]]}}, "run_times": ["melt and quench on the learned potential PET-MAD-S 1.6 (with VASP's single points, to correct its pressure), 6 runs (101 to 104 atoms): 2,910 to 8,757 s each on 4 vCPUs (AMD EPYC, Intel Xeon).", "r²SCAN+rVV10 relaxation in VASP, 6 runs (101 to 104 atoms): 232 to 738 s each on 16 vCPUs (AMD EPYC, Intel Xeon).", "r²SCAN response to a field in VASP, 4 runs (104 atoms): 679 to 1,542 s each on 16 vCPUs (AMD EPYC, Intel Xeon).", "r²SCAN+rVV10 force constants in VASP, 4 runs (104 atoms): 521 to 804 s each on 16 vCPUs (AMD EPYC, Intel Xeon).", "r²SCAN+rVV10 elastic constants in VASP, 6 runs (101 to 104 atoms): 720 to 1,093 s each on 16 vCPUs (AMD EPYC, Intel Xeon).", "HSE06 levels in VASP, 4 runs (104 atoms): 199 to 289 s each on 16 vCPUs (AMD EPYC).", "r²SCAN optical spectrum in VASP, 4 runs (104 atoms): 376 to 650 s each on 16 vCPUs (AMD EPYC, Intel Xeon)."]}